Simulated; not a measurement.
{"formula": "Na6PbO5", "space_group": "I4mm", "property": "lattice thermal conductivity", "of": {"temperature_K": 300}, "method": {"name": "the phonons' Boltzmann equation with three-phonon, four-phonon and isotope scattering, and wave-like tunnelling between branches, on forces from r²SCAN", "program": "The DFT code, phono3py 4.13 and FourPhonon 1.3, with our own scripts for the force constants", "known_error": "In our test of r²SCAN near 300 K on 7 crystals with such strongly damped phonons, it was typically a factor of 1.4 from the measured value, and mostly too low."}, "notes": ["The crystal is taken as perfectly ordered, and any mixing of its elements on one kind of site, as in a solid solution, would usually lower the conductivity, and greatly if their masses differ widely.", "The conductivity is a mean over directions, for the perfect lattice as it is at 0 K, whether or not that survives to this temperature.", "The force constants were fitted to the forces in 118 randomly displaced supercells, with Born charges found by perturbation theory with r²SCAN.", "The strongest bonds set the cubic forces' share, which says little of a loosely held atom.", "The carriers' medians are weighted by the heat that each mode carries, and that of the free path needn't be the product of the other two. These medians follow whichever modes still carry the heat, so more scattering can raise them.", "Branches are counted from the lowest at each wavevector.", "The phonons' mesh has 882 wavevectors, and a listed mode's share of the heat is that of all its equivalent wavevectors together. The modes nearest Γ also stand for the longer waves that the mesh misses, so their shares, and those of the lowest frequencies, depend on the mesh.", "Tunnelling between branches is in the conductivity, and is left out of the shares of the heat and of the medians.", "An element's sites are numbered in the order in which the structure lists them.", "Wavevectors q are in the reciprocal axes of the conventional cell.", "The vibrations are calculated without spin–orbit coupling, which can shift them with such heavy atoms.", "The remaining notes are on the crystal's structure and ground state.", "The gap in r²SCAN is typically 20 to 30% too narrow, by our tests."], "caution": "Some of these results are doubtful; see the notes after them.", "values": {"conductivity_W_per_m_K": 2.8, "conductivity_by_axis_W_per_m_K": {"a": 2.8, "b": 2.8, "c": 2.7}, "isotopically_pure_conductivity_W_per_m_K": 2.8, "conductivity_in_100_nm_grains_W_per_m_K": 2.3, "conductivity_by_axis_within_one_100_nm_grain_W_per_m_K": {"a": 2.3, "b": 2.3, "c": 2.2}, "frequency_below_which_heat_is_carried_in_100_nm_grains_cm-1": {"50%": 66, "90%": 212}, "percent_of_heat_by_the_lowest_three_branches_in_100_nm_grains": 77, "lattice_thermal_diffusivity_mm2_per_s": 1.1, "isochoric_heat_capacity_MJ_per_m3_K": 2.62, "heat_carriers": {"median_free_path_nm": 19, "median_speed_km_per_s": 2.7, "median_lifetime_ps": 6.0, "percent_of_heat_capacity_that_carries_half_the_heat": 0.83}, "frequency_below_which_heat_is_carried_cm-1": {"50%": 56, "90%": 191}, "percent_of_heat_by_frequency_cm-1": {"0 to 50": 43, "50 to 100": 38, "100 to 150": 5, "150 to 200": 4, "200 to 250": 3, "250 to 300": 3, "over 300": 3}, "percent_of_heat_by_branch": {"1": 25, "2": 29, "3": 28, "4": 1, "5": 1, "6": 1, "7 to 36": 15}, "modes_that_carry_the_most_heat": [{"branch": 3, "at": "q = (1/7, 0, 0)", "equivalent_wavevectors": 4, "frequency_cm-1": 32, "speed_km_per_s": 5.1, "lifetime_ps": 18, "percent_of_heat": 4.0}, {"branch": 2, "at": "q = (1/7, 0, 0)", "equivalent_wavevectors": 4, "frequency_cm-1": 21, "speed_km_per_s": 3.3, "lifetime_ps": 38, "percent_of_heat": 3.6}, {"branch": 3, "at": "q = (1/7, 0, 1/9)", "equivalent_wavevectors": 8, "frequency_cm-1": 45, "speed_km_per_s": 4.8, "lifetime_ps": 9.9, "percent_of_heat": 3.5}, {"branch": 1, "at": "q = (1/7, 0, 1/9)", "equivalent_wavevectors": 8, "frequency_cm-1": 25, "speed_km_per_s": 2.7, "lifetime_ps": 28, "percent_of_heat": 3.2}, {"branch": 2, "at": "q = (1/7, 0, 1/9)", "equivalent_wavevectors": 8, "frequency_cm-1": 27, "speed_km_per_s": 3.0, "lifetime_ps": 19, "percent_of_heat": 2.6}, {"branch": 3, "at": "q = (1/7, 1/7, 0)", "equivalent_wavevectors": 4, "frequency_cm-1": 48, "speed_km_per_s": 5.2, "lifetime_ps": 12, "percent_of_heat": 2.5}, {"branch": 2, "at": "q = (1/7, 1/7, 1/9)", "equivalent_wavevectors": 8, "frequency_cm-1": 31, "speed_km_per_s": 2.8, "lifetime_ps": 24, "percent_of_heat": 2.5}, {"branch": 1, "at": "q = (1/7, 0, 0)", "equivalent_wavevectors": 4, "frequency_cm-1": 18, "speed_km_per_s": 2.8, "lifetime_ps": 34, "percent_of_heat": 2.4}], "heat_capacity_weighted_anharmonic_linewidth_percent_of_frequency": 4.6, "cubic_forces_at_classical_thermal_displacements_percent_of_harmonic": 21, "four_phonon_percent_of_heat_carrying_phonons_scattering": 8, "tunnelling_percent_of_conductivity": 16}, "structure": {"cell": {"a": 7.71, "c": 5.522}, "sites": [["Na", "4b", 0, 0.5, 0], ["Na", "8c", 0.1986, 0.1986, 0.098], ["Pb", "2a", 0, 0, 0.6578], ["O", "2a", 0, 0, 0.2748], ["O", "8d", 0.2725, 0, 0.7603]], "relaxed_in": "r²SCAN", "starting_structure": "a calculated one from the Materials Project"}, "ground_state": {"method": "r²SCAN", "program": "dft", "energy_above_hull_meV_per_atom": 0, "magnetic_order": "none"}, "notes_on_the_results": {"notes": ["The conductivity would be 8% higher without four-phonon scattering, and unchanged in the relaxation-time approximation.", "Our own correction for the longest sound waves, which phono3py's mesh samples poorly, gives 11% of the conductivity.", "The grains' walls are taken to scatter every phonon. The conductivity in grains includes 0.46 W/(m K) of tunnelling, which was calculated again with the walls' scattering added to the modes' widths. The values by axis within one grain include tunnelling.", "Tunnelling isn't calculated again for the mean values without four-phonon scattering and with one isotope of each element, but is held at 0.46 W/(m K).", "By the fitted force constants, the lowest optical mode at Γ is 118 cm⁻¹, moving the atoms mostly along c, with 100% of its kinetic energy on Na (100% on Na2); and the lowest mode of the waves that double the cell, at q = (1/2, 1/2, 0), is 70 cm⁻¹, moving the atoms mostly perpendicular to c, with 68% of its kinetic energy on Pb, 17% on Na (16% on Na2) and 15% on O (10% on O2). A mode can be low because its atoms are heavy, so these shares needn't show which atom is held most loosely.", "At 300 K its phonons are strongly damped. Heat then also shifts their frequencies, which is left out, and can change the value by a third or more.", "A separate calculation of its harmonic spectrum, by frozen waves, found no imaginary mode at its own wavevectors."]}, "run_times": {"this_property": ["Drawing of randomly displaced supercells: 2 s on 4 vCPUs (AMD EPYC).", "r²SCAN single point, 100 runs: from 6 s (48 atoms, 9 k-points) to 24 s (60 atoms, 3×3×3 k-mesh) on 16 vCPUs (AMD EPYC), summing to 17 min.", "r²SCAN single point, 22 runs (36 atoms): from 13 s (9 k-points) to 18 s (12 k-points) on 4 vCPUs (AMD EPYC), summing to 5.9 min.", "r²SCAN DFPT permittivity and Born charges with their ground state (12 atoms, 96 k-points, further k-points of its own for the field's response): 21 s on 16 vCPUs (AMD EPYC).", "phono3py and FourPhonon, phonon Boltzmann transport with three-phonon scattering and randomly sampled four-phonon processes, after a fit of force constants to given forces (12 atoms, 882 three-phonon q-points): 4.1 min on 16 vCPUs (Intel Xeon).", "Together these used 6.1 vCPU-hours."]}}